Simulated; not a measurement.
{"formula": "Ta", "space_group": "Im-3m", "property": "relaxed structure and ground state", "method": {"name": "revPBE+D3", "program": "dft", "in_general": "The crystal is relaxed with density functional theory in a plane-wave PAW code, using revPBE+D3, with spin. That is revPBE, a GGA functional, with the D3(BJ) correction for dispersion forces. DFT starts from a learned potential's guess (PET-MAD or PET-OMat) where that lies near the starting structure, and from the starting structure too where the guess goes far. A few collinear magnetic orders are tried wherever a moment survives, and the relaxation keeps the starting symmetry unless such an order lowers it. All this is at 0 K, for perfectly ordered crystals, without zero-point energy, spin–orbit coupling or a Hubbard U."}, "values": {"volume_Å3_per_atom": 17.55, "density_g_per_cm3": 17.12, "formation_energy_eV_per_atom": 0.0, "band_gap_eV": 0.0, "magnetic_order": "none"}, "structure": {"cell": {"a": 3.274}, "sites": [["Ta", "2a", 0, 0, 0]], "relaxed_in": "revPBE+D3", "starting_structure": "a measured one from the Crystallography Open Database", "before_relaxation": {"space_group": "Im-3m", "cell": {"a": 3.303}, "sites": [["Ta", "2a", 0, 0, 0]]}}, "measured": ["Measured at an unlisted temperature: a = 3.303 Å (Mueller, Scripta Metallurgica, 1977; COD 1541266). The relaxed volume is 2.6% smaller."], "notes_on_the_results": {"notes": ["Relaxed Ta: space group Im-3m, 1 atom in the primitive cell, 17.55 Å³ per atom, 17.12 g/cm³", "Neighbours: Ta has 14 Ta (8 at 2.84 and 6 at 3.27 Å).", "Formation energy: 0.000 eV per atom, from bcc Ta (space group Im-3m).", "Magnetism: no moments. No lower state came from starting with parallel or opposed spins.", "Band gap (revPBE+D3): none, so it is a metal. The density of states at the Fermi level, averaged over about 0.1 eV, is 1.26 per eV per atom."]}, "run_times": {"this_calculation": ["revPBE+D3 single point, 7 runs: from 1 s (1 atom, 8×8×8 k-mesh, spin-polarised) to 4 s (2 atoms, 2,048 k-points, spin-polarised, light settings) on 4 vCPUs (AMD EPYC), summing to 11 s.", "revPBE+D3 relaxation, 2 runs (1 atom): 4 s (23×23×23 k-mesh, 4 steps) and 6 s (17×17×17 k-mesh, 6 steps) on 4 vCPUs (AMD EPYC).", "revPBE+D3 single point with band energies (1 atom, 14×14×14 k-mesh, bands at 376 k-points): 1 s on 4 vCPUs (AMD EPYC).", "s-dftd3, D3 dispersion energies at several volumes (1 atom): 1 s on 4 vCPUs (AMD EPYC).", "Together these used 92 vCPU-seconds."]}}